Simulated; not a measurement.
{"formula": "K3Zr(SO4)F5·H2O", "space_group": "P2_1/c", "property": "surface energy and band edges", "of": {"face": "(0 1 1)", "termination": "F (out of SF), with KO at 0.78 Å, F at 0.90 Å, O at 1.41 Å, K at 1.52 Å, ZrOF at 1.73 Å, S (out of SF) at 1.99 Å and K at 2.22 Å beneath it as cut"}, "method": {"name": "r²SCAN on a slab", "program": "dft"}, "notes": ["The cut isn't flat, but goes round some atoms.", "The slab is bare and stoichiometric. A learned potential (PET-OMat) chose its cut and starting positions, from which r²SCAN relaxed it, with its middle held.", "The remaining notes are on the crystal's structure and ground state.", "The gap in r²SCAN is typically 20 to 30% too narrow, by our tests."], "caution": "Some of these results are doubtful; see the notes after them.", "values": {"surface_energy_J_per_m2": null, "ionisation_energy_eV": null, "electron_affinity_eV": null}, "structure": {"cell": {"a": 6.693, "b": 16.688, "c": 10.967, "beta": 127.46}, "sites": [["K", "4e", 0.065, 0.1182, 0.4693], ["K", "4e", 0.2932, 0.1626, 0.1848], ["K", "4e", 0.4158, 0.6167, 0.5451], ["Zr", "4e", 0.2249, 0.6938, 0.8011], ["H", "4e", 0.4035, 0.5515, 0.065], ["H", "4e", 0.5187, 0.0091, 0.6965], ["S", "4e", 0.0254, 0.039, 0.8291], ["O", "4e", 0.0398, 0.0923, 0.7237], ["O", "4e", 0.0453, 0.0428, 0.2285], ["O", "4e", 0.1842, 0.5793, 0.677], ["O", "4e", 0.2599, 0.0421, 0.9853], ["O", "4e", 0.366, 0.5212, 0.1245], ["F", "4e", 0.0993, 0.2221, 0.9034], ["F", "4e", 0.1145, 0.7398, 0.9227], ["F", "4e", 0.302, 0.6884, 0.3028], ["F", "4e", 0.4868, 0.6379, 0.0038], ["F", "4e", 0.4888, 0.192, 0.7172]], "relaxed_in": "r²SCAN", "starting_structure": "a measured one from the Crystallography Open Database", "slab": {"atoms": 136, "thickness_A": 15.4, "surface_cell": {"a": 6.69, "b": 18.82, "gamma": 89.9}}}, "ground_state": {"method": "r²SCAN", "program": "dft", "energy_above_hull_meV_per_atom": 2, "magnetic_order": "none"}, "notes_on_the_results": {"notes": ["More than 3.5 Å below the face, neighbouring atoms move 0.5 Å against each other as the slab relaxes, so it may no longer be a piece of this crystal. So its figures are unreliable, and none is given as a value.", "The cut breaks 11.1 K–O (2.69 to 2.96 Å) and 9.5 K–F (2.60 to 3.42 Å) bonds per nm², besides 1.6 K–O (3.06 Å) contacts, for the two new faces together."], "on_the_method": {"known_error": "None applies, since it gives no value."}}, "run_times": {"this_property": ["The learned potential PET-OMat, first guess at the structure, which DFT may not use (68 atoms): 20 s on 4 vCPUs (AMD EPYC).", "The learned potential PET-OMat, screening and relaxations of candidate slabs, 5 runs: from 9 s (at most 128 atoms) to 25 min (at most 200 atoms, 8 faces) on 16 vCPUs (AMD EPYC), summing to 41 min.", "r²SCAN relaxation in a fixed cell, 9 runs (cell with vacuum): from 81 s (68 atoms, 6 k-points, 15 steps) to 9.8 min (204 atoms, 3 k-points, 8 steps) on 16 vCPUs (Intel Xeon), summing to 35 min.", "r²SCAN single point, 16 runs: from 21 s (68 atoms, 18 k-points) to 3.1 min (204 atoms, 6 k-points, cell with vacuum) on 16 vCPUs (Intel Xeon), summing to 21 min.", "r²SCAN single point with band energies, 6 runs: from 13 s (68 atoms, 6 k-points, bands at 1 k-point) to 11 min (204 atoms, 3 k-points, bands at 11 k-points, cell with vacuum) on 16 vCPUs (Intel Xeon), summing to 24 min.", "HSE06 single point with band energies (68 atoms, 6 k-points, bands at 2 k-points): 77 s on 32 vCPUs (Intel Xeon).", "HSE06 single point, 4 runs (cell with vacuum): from 70 s (68 atoms, 4 k-points) to 5.1 min (136 atoms, 2 k-points) on 16 vCPUs (Intel Xeon), summing to 14 min.", "Together these used 37 vCPU-hours.", "These runs were for 5 cuts of its faces together."]}}